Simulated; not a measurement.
{"formula": "LaZrSn", "space_group": "P4/nmm", "property": "Bader charges", "method": {"name": "r²SCAN, with Bader's analysis of the density", "program": "our DFT code", "known_error": "In our tests on over 100 crystals, our DFT code's and VASP's mean charges of an element differed by 0.01 e in the median, and by about 0.3 e at most, in perchlorates, where our DFT code's match a calculation with all the electrons."}, "notes": ["A Bader charge is not an oxidation state: in a salt it's usually smaller, and in an alloy it also counts how the atoms share the space.", "Our own script averages the atoms' charges, and gives any maximum of the density on a bond between two like atoms of a non-metal or metalloid to those atoms.", "Electrons between the atoms, as in an electride, count as an atom's unless the density has a maximum there.", "The values leave out spin–orbit coupling.", "The remaining notes are on the crystal's structure and ground state.", "r²SCAN can give a metal moments that are too large, or that the real one lacks, and can choose the wrong order."], "structure": {"origin_choice": 2, "cell": {"a": 4.492, "c": 8.738}, "sites": [["La", "2c", 0.25, 0.25, 0.3508], ["Zr", "2a", 0.75, 0.25, 0], ["Sn", "2c", 0.25, 0.25, 0.7581]], "relaxed_in": "r²SCAN", "starting_structure": "a calculated one from the Alexandria database"}, "values": {"mean_charges_e": {"La": 1.28, "Zr": 0.67, "Sn": -1.95}, "mean_basin_volumes_Å3": {"La": 27.2, "Zr": 22.0, "Sn": 39.0}}, "ground_state": {"method": "r²SCAN", "program": "our DFT code", "energy_above_hull_meV_per_atom": 19, "magnetic_order": "ferromagnetic"}, "run_times": {"this_property": ["Our DFT code, r²SCAN single point with Bader charges (6 atoms, 512 k-points, spin-polarised): 1.8 min on 4 vCPUs (Intel Xeon)."]}}